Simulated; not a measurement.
{"fragment": "SiHCl3", "formula": "SiHCl3", "covered_by": "CO*, 4 in the cell, or 3.6 a nm²", "face": "CoSi₂(111)", "about": "Part of a network of reactions for the thermal atomic layer deposition of CoSi2 on itself. The slab was cut from the crystal at rev-vdW-DF2's lattice (a = 5.349 Å), and is 10.7 Å thick, with its lowest 50% of atoms held and Si outermost. In rev-vdW-DF2 it had the lowest surface energy of 18 endings of 9 low-index faces that aren't polar, each in its smallest cell, at chemical potentials midway between those of the film's equilibria with its two neighbouring solids. In rev-vdW-DF2's tests of this slab with Cl, CO and an adatom, a finer k-mesh than the energies' moved an energy of adsorption by up to 0.02 eV (1.6%), a wider cell (where the site was the same) by 0.01 eV (1.2%), and more held layers by 0.09 eV (7.5%), where the percentages are of those energies' mean size.", "method": "Plane-wave PAW DFT in our DFT code. rev-vdW-DF2 made the structures and vibrations, from starts that learned potentials proposed, and r²SCAN+rVV10, optB88-vdW and RPBE are single points on those structures. optB88-vdW is close kin to rev-vdW-DF2, so their agreement shows little. RPBE has no dispersion, so it binds large fragments too weakly, to the slab and to each other. A star marks what is adsorbed. Energies are electronic, with no zero-point energy unless they say so. PET-MAD ran with D3 dispersion. The slab is Co36Si72, with its lowest 54 atoms held, in a cell of 1.12 nm² by 30 Å, with a dipole correction. Its k-mesh is 2×2 shifted for structures and 3×3 shifted for energies, which are extrapolated from a Gaussian smearing of 0.2 eV. Each energy had a search for lower electronic states. rev-vdW-DF2's also tested for a magnet, and the other methods have spin only where it found one. In a bond or a structure the slab's atoms are marked (s) and the layer's (l), and z is from the slab's highest atom under the layer alone. Atoms count as bonded within 1.22 times the sum of their covalent radii plus 0.1 Å, and hollows of different stacking aren't told apart. Wavenumbers are with the slab held still, so by the reduced mass the stretch of a bond to one of its atoms is too low, by up to about half where that atom is much the lighter. The layer is held still too, so the stretch of a heavy atom's bond to one of its light atoms can be several times too low. The layer's copies are spectators, and whatever the equation names is added to them. Every structure has that same count, which stay whole on the slab but are arranged anew, and its energy is taken against the layer alone, as its own search arranged it, which needn't be the lowest way. What is added can squeeze the spectators into the rest of a small cell, which can cost more than on a wide face at this coverage. Only a metal atom that is added, bare or in a complex, may bond to spectators, and not if one of its ligands is their like. Any other bond to one counts as another species, and so as another step. Whether such a layer would form, or last at a process's temperature, isn't tested here.", "the_layer_alone_in_rev-vdW-DF2": {"copies_by_their_bonds": {"C to 1 Co": 4}}, "known_errors": ["Against 9 binding energies of H, O and small molecules on Ru, Rh and Ir, derived from measurements, the mean absolute error was 0.33 eV (29% of the mean size) in rev-vdW-DF2, 0.49 (43%) in r²SCAN+rVV10, 0.33 (29%) in optB88-vdW and 0.29 (25%) in RPBE. In rev-vdW-DF2, all of them were too strong. RPBE's error is mostly that of NH₃ and two alkanes, which it binds too weakly or not at all. In rev-vdW-DF2, 7 differences between them of over 0.2 eV (0.61 on average) were 25% off, and 100% had the right sign. So rev-vdW-DF2 missed our pass mark (0.2 eV and 25%, with differences under 50% off and 85% right in sign). Trends between faces are barely tested. No measured case had a halogen, a precursor or a large ligand, or was on Mo or a compound.", "That check is of clean faces. Among spectators only two values were checked, water's binding among O on Ru and CO's barrier to burning among O on Rh (with 0.44 of a layer, against the measured 0.5), and the mean absolute error was 0.18 eV (20% of the mean size) in rev-vdW-DF2, 0.33 (37%) in r²SCAN+rVV10, 0.18 (21%) in optB88-vdW and 0.27 (30%) in RPBE. These are too few for a pass.", "A lower arrangement may exist. A fragment that is no step's reactant has seldom had such a start.", "Of 161 random states and tops on covered faces, a search twice as long from another seed found one lower by over 0.1 eV for 29 (18%), by 1.12 eV at most, and only a higher one for 25. It found one for 1 of the 2 that had none.", "In 14 random cases with no spin in the narrower cells, VASP's r²SCAN+rVV10 gave the saddles' heights over their two ends within 0.008 eV of this program's on average (1.0% of their mean size), and 0.04 eV at worst."], "search": "The learned potential PET-MAD relaxed 56 starts, and then 32 changes to the lowest. The starts brought the free molecule down onto the layer or into a hole in it, or took its poses from the clean face, so a lower form may lie behind a barrier. Another learned potential relaxed the lowest again. DFT relaxed 4 of the proposed structures.", "reaction": "SiHCl3(g) → SiHCl3*", "its_energy_eV": {"covered": {"rev-vdW-DF2": -0.46, "r²SCAN+rVV10": -0.49, "optB88-vdW": -0.62, "RPBE": 0.35, "range": "0.97 eV, 202% of their mean size (0.16 eV without RPBE)", "signs": "differ, but only by RPBE's"}, "clean": {"rev-vdW-DF2": -0.39, "r²SCAN+rVV10": -0.41, "optB88-vdW": -0.5, "RPBE": 0.22}}, "rise_from_the_clean_face_eV": {"rev-vdW-DF2": -0.07, "r²SCAN+rVV10": -0.09, "optB88-vdW": -0.12, "RPBE": 0.13, "range": "0.25 eV, 244% of their mean size (0.05 eV without RPBE)", "signs": "differ, but only by RPBE's"}, "in_rev-vdW-DF2": {"bonded": "it lies clear of the slab", "bonded_on_the_clean_face": "no bond to the slab", "bonds_to_the_slab_Å": "none, and the nearest contact is 3.54 Å", "own_bonds_Å": {"Cl1–Si2": 2.05, "Si2–H3": 1.48, "Si2–Cl4": 2.05, "Si2–Cl5": 2.05}, "bader_charge_e": 0.0, "bader_charges_e": {"Cl1": -0.73, "Si2": 2.8, "H3": -0.61, "Cl4": -0.73, "Cl5": -0.73}, "work_function_eV": {"the_layer_alone": 5.38, "with_it": 4.9}, "wavenumbers_cm-1": "31 33 39 45 46 55 166 166 236 465 558 558 762 763 2239", "to_the_nearest_spectators_Å": ["Cl1–O(l) 3.45", "Cl5–O(l) 3.45", "Cl4–O(l) 3.45"], "structure_Å": "Cl1 0.00 0.00 3.40; Si2 -0.99 -1.66 4.07; H3 -1.00 -1.66 5.55; Cl4 -0.05 -3.34 3.39; Cl5 -2.92 -1.63 3.38; O(l) 2.91 -1.68 2.62; O(l) -2.91 1.73 2.61; O(l) -2.96 -5.02 2.62"}, "run_times": ["a search for a fragment's layers with the learned potential PET-MAD (144 atoms): 5,457 s on 16 vCPUs (AMD EPYC).", "anneals by molecular dynamics, and relaxations with a learned potential, and not DFT (116 atoms): 148 s on one shared H100.", "relaxations with a learned potential, and not DFT, 2 runs (116 to 121 atoms): 1 s each on one shared H100.", "rev-vdW-DF2 relaxation of a slab in our DFT code, 7 runs (116 to 121 atoms): 117 to 309 s each on 16 vCPUs (AMD EPYC).", "rev-vdW-DF2 single point on a slab in our DFT code, with a search for lower electronic states, 4 runs (116 to 121 atoms): 44 to 1,152 s each on 16 vCPUs (AMD EPYC, Intel Xeon).", "a search for a fragment's poses with the learned potential PET-MAD (113 atoms): 475 s on 16 vCPUs (AMD EPYC).", "a search for a fragment's poses among spectators with the learned potential PET-MAD (121 atoms): 378 s on 16 vCPUs (Intel Xeon).", "r²SCAN+rVV10 single point on a slab in our DFT code, with a search for lower electronic states, 2 runs (116 to 121 atoms): 290 to 807 s each on 16 vCPUs (Intel Xeon).", "optB88-vdW single point on a slab in our DFT code, with a search for lower electronic states, 2 runs (116 to 121 atoms): 76 to 160 s each on 16 vCPUs (AMD EPYC).", "RPBE single point on a slab in our DFT code, with a search for lower electronic states, 2 runs (116 to 121 atoms): 39 to 114 s each on 16 vCPUs (AMD EPYC, Intel Xeon).", "rev-vdW-DF2 force constants of an adsorbate by finite differences in our DFT code (121 atoms): 1,398 s on 16 vCPUs (Intel Xeon)."]}